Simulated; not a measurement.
{"formula": "Rb3Sb2Br9", "space_group": "P-3m1", "property": "relaxed structure and ground state", "method": {"name": "PBE0", "program": "dft", "in_general": "The crystal is relaxed with density functional theory in a plane-wave PAW code, using PBE0, a hybrid functional with a quarter of exact exchange, with spin. DFT starts from a learned potential's guess (PET-MAD or PET-OMat) where that lies near the starting structure, and from the starting structure too where the guess goes far. A few collinear magnetic orders are tried wherever a moment survives, and the relaxation keeps the starting symmetry unless such an order lowers it. All this is at 0 K, for perfectly ordered crystals, without zero-point energy, spin–orbit coupling, a Hubbard U or long-range dispersion forces. Here r²SCAN relaxes each crystal first and searches its magnetic orders. PBE0 then relaxes it again on a coarser k-mesh, and its energy is corrected to the usual mesh by the change that r²SCAN shows between the two. In HSE06, where we tested it, that leaves an error of about 2 meV per atom in an insulator, and up to 20 in a metal. Where both functionals give a crystal no moments and a gap of over 0.15 eV, and r²SCAN shows that the coarser mesh displaces its structure, that is corrected in the same way.", "caveats": ["Here k is in the reciprocal axes of the conventional cell. PBE0 is meant for wide gaps. In our tests, those that it put under 5 eV were 0.5 eV too wide on average, though ZnO's and AgCl's were a little too narrow."]}, "values": {"volume_Å3_per_atom": 38.47, "density_g_per_cm3": 3.76, "formation_energy_eV_per_atom": -1.237, "band_gap_eV": 3.13, "least_direct_gap_eV": 3.15, "magnetic_order": "none"}, "structure": {"cell": {"a": 7.987, "c": 9.749}, "sites": [["Rb", "1a", 0, 0, 0], ["Rb", "2d", "1/3", "2/3", 0.3256], ["Sb", "2d", "1/3", "2/3", 0.811], ["Br", "3e", 0.5, 0, 0], ["Br", "6i", 0.173, 0.827, 0.6621]], "relaxed_in": "PBE0", "starting_structure": "a calculated one from the Materials Project", "before_relaxation": {"space_group": "P-3m1", "cell": {"a": 7.853, "c": 9.705}, "sites": [["Rb", "1a", 0, 0, 0], ["Rb", "2d", "1/3", "2/3", 0.3326], ["Sb", "2d", "1/3", "2/3", 0.8093], ["Br", "3e", 0.5, 0, 0], ["Br", "6i", 0.1687, 0.8313, 0.6597]]}}, "notes_on_the_results": {"notes": ["Relaxed Rb₃Sb₂Br₉: space group P-3m1, 14 atoms in the primitive cell, 38.47 Å³ per atom, 3.76 g/cm³", "Neighbours: Rb1 has 12 Br (6 at 3.99 and 6 at 4.07 Å) [RbBr₁₂ cuboctahedron]. Rb2 has 12 Br (3 at 3.92, 3 at 3.96 and 6 at 4.00 Å) [RbBr₁₂ cuboctahedron]. Sb has 6 Br (3 at 2.65 and 3 at 2.95 Å). Br1 has 2 Sb at 2.95 Å (180° apart) and 4 Rb (2 at 3.92 and 2 at 3.99 Å). Br2 has 1 Sb at 2.65 Å and 4 Rb (1 at 3.96, 2 at 4.00 and 1 at 4.07 Å).", "Formation energy: −1.237 eV per atom, from bcc Rb (space group Im-3m), rhombohedral Sb (space group R-3m) and solid Br₂ (space group Cmce).", "Magnetism: no moments.", "r²SCAN had relaxed the crystal to 37.16 Å³ per atom.", "Band gap (PBE0): 3.13 eV, indirect, from Γ to a point near k = (0.01, 0.24, 0.39). The least direct gap is 3.15 eV, at Γ. On this structure r²SCAN's gap is 2.14 eV, and its least direct gap is 2.16 eV. Here k is in the reciprocal axes of the conventional cell. PBE0 is meant for wide gaps. In our tests, those that it put under 5 eV were 0.5 eV too wide on average, though ZnO's and AgCl's were a little too narrow."]}, "run_times": {"this_calculation": ["r²SCAN single point, 3 runs (14 atoms): from 11 s (18 k-points) to 45 s (18 k-points, spin-polarised) on 4 vCPUs (Intel Xeon), summing to 76 s.", "r²SCAN relaxation (14 atoms, 18 k-points, 6 steps): 40 s on 4 vCPUs (Intel Xeon).", "r²SCAN relaxation (14 atoms, 100 k-points, 2 steps): 6 s on 16 vCPUs (AMD EPYC).", "PBE0 relaxation (14 atoms, 18 k-points, 7 steps): 91 s on 16 vCPUs (Intel Xeon).", "r²SCAN single point with band energies, 2 runs (14 atoms, 18 k-points): 5 s (bands at 44 k-points) and 6 s (bands at 30 k-points) on 16 vCPUs (AMD EPYC).", "r²SCAN single point with band energies (14 atoms, 18 k-points, bands at 21 k-points): 18 s on 4 vCPUs (Intel Xeon).", "PBE0 single point with band energies (14 atoms, 18 k-points, bands at 1 k-point): 18 s on 16 vCPUs (AMD EPYC).", "Together these used 43 vCPU-minutes."]}}